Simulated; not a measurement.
{"molecule": "YH", "what": "The cross section and rate for the ionisation of yttrium monohydride by electrons, with its polarisability, in the gas", "formula": "HY", "about": "Each species is calculated as one molecule in vacuum, in its lowest form found. Molecules are chosen to fill series, and some have never been made.", "series": ["The ions of MH, in the gas", "The ions of YX, in the gas", "The ions of YHₙ, in the gas"], "method": {"structure": "The lowest form found of the neutral, a singlet, from starts that the learned potential OrbMol-v2 proposed. It was relaxed in ωB97X-D3(BJ), in PySCF.", "cross_section": "The binary-encounter-Bethe (BEB) model of Kim and Rudd (Phys. Rev. A 50, 3954), a formula with no fitted constant, on the binding and kinetic energies of Hartree–Fock orbitals from PySCF 2.15.1. Those are in def2-TZVP. The level with the largest share (99%) of the orbital that ωB97X-D3(BJ)'s ion lacks is moved to ωB97M-V's vertical ionisation energy, as is any that lies above that, and the others keep Hartree–Fock's energies, which are often too deep. The rates depend strongly on those levels, so they're rougher than the peak. It's the total over all the ions that a collision gives, but leaves out excitation followed by autoionisation. Orbitals of like energies are listed together. Atoms beyond Ne have that basis uncontracted, and SBKJC core potentials, after Huo and Kim (Chem. Phys. Lett. 319, 576). Ionisation from those cores is left out.", "on_G₀W₀'s_levels": "The same sum, on ωB97X-D3(BJ)'s orbitals in that basis, with their binding energies from PySCF's G₀W₀ (density-fitted, by analytic continuation), and with no level moved. Each estimates a band of the photoelectron spectrum, without spin–orbit coupling, though beyond about 20 eV a real band often breaks up into satellites. Levels that DFT puts deeper than 40 eV only keep DFT's energies, and are marked so. A level's make-up is Löwdin's, in the free atoms' orbitals.", "dipole_and_polarisability": "ωB97M-V without its VV10 term, in PySCF, with all electrons in x2c-TZVPPall and diffuse functions. The polarisability is the electronic part alone, from the dipole in small static fields."}, "checks_against_measurements": ["On 1 measured peak cross section of a transition metal's compound, BEB on Hartree–Fock's levels is off by 0.30 Å² (2.0%), but that is too few to judge. BEB on G₀W₀'s levels is off by 9.7%.", "The rates, and the cross sections away from the peak, aren't checked.", "On 23 measured first photoelectron bands of transition metals' compounds (mostly closed shells), G₀W₀ is off by a mean of 0.25 eV (2.6%) and at most 0.7 eV, which passes the limit of 5% that was set beforehand. Their deeper levels aren't checked.", "On 16 measured polarisabilities (of hydrides, halides, three metallocenes and OsO4), ωB97M-V is off by a mean of 0.31 Å³ (3.6%), which passes the limit of 6% that was set beforehand, as do its trends. It had no case like this one, so this counts as unchecked."], "vertical_ionisation_energy_eV": {"ωB97M-V": 6.36, "PBE0-D3(BJ)": 6.19, "r²SCAN-D4": 6.03, "B2GP-PLYP-D3(BJ)": 6.28, "CCSD(T)": 6.41}, "Hartree–Fock_orbitals_[binding_eV,kinetic_eV,electrons]": [[5.8, 9.6, 2, "moved to the ionisation energy"], [10.6, 15.4, 2], [36.8, 36.7, 6], [62.2, 24.6, 2]], "BEB_cross_section_Å²": {"8 eV": 1.25, "10 eV": 2.55, "12 eV": 3.73, "15 eV": 5.15, "20 eV": 6.51, "30 eV": 7.41, "50 eV": 7.34, "70 eV": 6.83, "100 eV": 6.05, "200 eV": 4.28, "500 eV": 2.33, "1000 eV": 1.38}, "its_peak": {"eV": 34, "Å²": 7.47}, "BEB_rate_coefficient_for_Maxwellian_electrons_m³_per_s": {"kT = 2 eV": {"value": 2.8e-15, "with_the_methods'_highest_and_lowest_ionisation_energies": [2.7e-15, 3.5e-15]}, "kT = 3 eV": {"value": 1.1e-14, "with_the_methods'_highest_and_lowest_ionisation_energies": [1e-14, 1.3e-14]}, "kT = 5 eV": {"value": 3.5e-14, "with_the_methods'_highest_and_lowest_ionisation_energies": [3.5e-14, 4e-14]}, "kT = 10 eV": {"value": 9.9e-14, "with_the_methods'_highest_and_lowest_ionisation_energies": [9.8e-14, 1.1e-13]}}, "on_G₀W₀'s_levels": {"G₀W₀_levels_[binding_eV,kinetic_eV,electrons,make-up]": [[6.2, 11.6, 2, "75% Y 5s"], [10.0, 15.9, 2, "63% H 1s"], [33.8, 36.6, 6, "99% Y 4p"], [55.1, 24.7, 2, "99% Y 4s", "DFT's"]], "BEB_cross_section_Å²": {"8 eV": 1.35, "10 eV": 2.62, "12 eV": 3.93, "15 eV": 5.37, "20 eV": 6.75, "30 eV": 7.68, "50 eV": 7.69, "70 eV": 7.21, "100 eV": 6.4, "200 eV": 4.54, "500 eV": 2.48, "1000 eV": 1.46}, "its_peak": {"eV": 40, "Å²": 7.8}, "BEB_rate_coefficient_for_Maxwellian_electrons_m³_per_s": {"kT = 2 eV": 3e-15, "kT = 3 eV": 1.1e-14, "kT = 5 eV": 3.7e-14, "kT = 10 eV": 1e-13}, "agreement": "Its first level, at 6.19 eV, is 3% below ωB97M-V's vertical ionisation energy. Its peak is 4% above that on Hartree–Fock's levels, and its rate at kT = 3 eV is 6% above theirs."}, "in_ωB97M-V": {"dipole_moment_D": 1.94, "mean_polarisability_Å³": 18.7}, "atoms_in_ωB97X-D3(BJ)_Å": "Y 0.000 0.000 0.000; H -1.231 -1.467 -0.206", "run_times": ["ωB97X-D3(BJ) relaxations of a neutral species, with its vibrations, and its single points in four functionals and with spin–orbit coupling, and its ions at that structure, its Hartree–Fock orbitals and its dipole in small fields, in PySCF (2 atoms): 109 s on 4 vCPUs (AMD EPYC).", "ωB97X-D3(BJ) single points of a neutral and its cation, with the neutral's Hartree–Fock orbitals and G0W0 levels, in PySCF (2 atoms): 9 s on 4 vCPUs (AMD EPYC)."]}